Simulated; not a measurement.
{"formula": "Ag2Ga2Te3Se", "space_group": "C2", "property": "band gap", "method": {"name": "HSE06, without phonons or spin–orbit coupling, but for the values that name the coupling", "program": "dft", "known_error": "In our tests on 80 compounds of Cu or Ag, HSE06 missed the measured gap by 0.35 eV on average, and was usually too narrow."}, "notes": ["The change that spin–orbit coupling makes to the gap is from HSE06 made self-consistent with it."], "values": {"band_gap_eV": 1.26, "gap_type": "direct", "valence_top_at": "Γ", "conduction_bottom_at": "Γ", "least_direct_gap_eV": 1.26, "band_gap_with_spin_orbit_eV": 1.08, "least_direct_gap_with_spin_orbit_eV": 1.08}, "structure": {"cell": {"a": 13.197, "b": 6.291, "c": 6.198, "beta": 117.02}, "sites": [["Ag", "4c", 0.1179, 0, 0.857], ["Ga", "4c", 0.1218, 0.4778, 0.3822], ["Te", "2a", 0, 0.7118, 0], ["Te", "4c", 0.2499, 0.7345, 0.7341], ["Se", "2b", 0, 0.2663, 0.5]], "relaxed_in": "r²SCAN+rVV10", "starting_structure": "a calculated one from the Open Quantum Materials Database"}, "ground_state": {"method": "r²SCAN+rVV10", "program": "dft", "energy_above_hull_meV_per_atom": 9, "band_gap_eV": 0.77, "band_gap_with_spin_orbit_eV": 0.63, "magnetic_order": "none"}, "run_times": {"this_property": ["HSE06 single point with band energies, 2 runs (8 atoms, bands at 1 k-point): 14 s (16 k-points) and 36 s (75 k-points) on 16 vCPUs (AMD EPYC).", "HSE06 single point (8 atoms, 75 k-points): 1.7 min on 16 vCPUs (AMD EPYC).", "HSE06+SOC single point with band energies (8 atoms, 16 k-points, bands at 1 k-point): 1.8 min on 16 vCPUs (AMD EPYC).", "Together these used 69 vCPU-minutes."]}}